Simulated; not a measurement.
{"formula": "Ba4SrCa", "space_group": "P2/m", "property": "orbital make-up of the electronic states", "method": {"name": "r²SCAN, with Löwdin's projections of the states", "program": "our DFT code", "known_error": "In our tests on 61 crystals, our DFT code and VASP agreed within 0.05 eV on a centre and 1 point on a share nine times in ten, but another choice of orbitals often changes a share by 10 to 60% of itself, and typically moves a centre by 0.1 eV, or by 0.3 for an early metal's d and 0.7 for a metal's p."}, "notes": ["Our DFT code projects the states on free atoms' orbitals, made orthogonal by Löwdin's method, and our own script averages over energy, so counts and shares are approximate.", "A shell's centre is the mean energy of the middle 80% of its filled states, over all its element's atoms, and its marks are the means around their 10% and 90% points. Its count includes its share of the bonds, so a formally empty shell has one too.", "Energies are from the Fermi level, and states are counted down to −17 eV. A shell may have gaps between its marks, so its centre is a mean and needn't be a level. Weight in a distant band can pull a mark far out, and the centre too.", "Densities of states are of both spins, and are converged to about 5%, except beside narrow peaks and in dips. Those at the Fermi level are averaged over about 0.1 eV, so beside a steep edge they take in its tail.", "The rest of the states lies in shells that aren't named, such as most elements' outer s, or in no orbital, as between the atoms. Most metals' empty p shells aren't projected on, so their neighbours' counts and shares take in part of that weight.", "The empty d shells of Ba, Sr and Ca are projected on for the shares, and not for the counts.", "The d shells of Ba, Sr and Ca are wide enough to take in part of the neighbours' states, so their weight at the Fermi level can be too high.", "These states are calculated without spin–orbit coupling, which would split Ba 5p."], "caution": "The crystal's structure or ground state is in some doubt; see the notes after the results.", "values": {"filled_shells": {"Ba 5p": {"electrons_per_atom": 6.0, "centre_eV": -14.67, "lower_mark_eV": -14.9, "upper_mark_eV": -14.5}}, "states_at_the_fermi_level_per_eV_per_atom": 1.02, "mean_states_per_eV_per_atom_in_ranges_from_the_fermi_level": {"−1.5 to 0 eV": 1.01, "−0.3 to 0 eV": 1.01, "0 to 0.3 eV": 1.19, "0 to 1.5 eV": 1.96}, "shares_at_the_fermi_level_percent": {"Ba 5d": 66, "Sr 4d": 9, "Ca 3d": 9, "the rest": 16}, "states_at_the_fermi_level_per_eV_per_atom_of_its_element": {"Ba 5d": 1.01, "Sr 4d": 0.57, "Ca 3d": 0.52}}, "structure": {"cell": {"a": 4.248, "b": 6.91, "c": 12.11, "beta": 88.45}, "sites": [["Ba", "2m", 0.3431, 0, 0.6623], ["Ba", "2n", 0.3405, 0.5, 0.1697], ["Sr", "1a", 0, 0, 0], ["Ca", "1f", 0, 0.5, 0.5]], "relaxed_in": "r²SCAN", "starting_structure": "a calculated one from the Alexandria database"}, "ground_state": {"method": "r²SCAN", "program": "our DFT code", "energy_above_hull_meV_per_atom": 15, "magnetic_order": "antiferromagnetic", "kind_of_order_is_decided_in_this_method": false}, "notes_on_the_results": {"notes": ["Within 1.5 eV of the Fermi level the density of states, per eV and atom and averaged over about 0.1 eV, is highest (2.68) at +0.80 eV. Within 1.5 eV of the Fermi level it is lowest (0.59) at the lower end of that range.", "The remaining notes are on the crystal's structure and ground state.", "Only some starts reach its moments, and DFT often gives such a metal moments that the real one lacks, so this one's may not be real.", "In the search of magnetic orders, one start lost its moments as it relaxed, and ended about 11 meV per atom below the ground state that is given, in another structure. So the crystal has a lower form."]}, "run_times": {"this_property": ["Our DFT code, r²SCAN single point with density of states, 4 runs (12 atoms, 81 k-points, 576-point k-mesh for the density of states, spin-polarised): 3.8 to 7.4 min each on 16 vCPUs (AMD EPYC), summing to 22 min.", "Of these, the runs added for the analysis of the shells (methods run: r²SCAN) used 3.0 vCPU-hours.", "Of these, the runs added for the analysis of the Fermi level (methods run: r²SCAN) used 2.9 vCPU-hours.", "A calculation may also rest on runs that weren't added for it."]}}